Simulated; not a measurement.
{"formula": "Zn3MoN4", "space_group": "Pmn2_1", "property": "Seebeck coefficient against doping and temperature", "of": {"carriers": "holes"}, "method": {"name": "Boltzmann equation at a constant relaxation time, on HSE06's bands with spin–orbit coupling, as our own script fitted them to its levels and r²SCAN's", "program": "The DFT code and BoltzTraP2 26.3.1"}, "notes": ["BoltzTraP2 interpolated the bands from 171 k-points that symmetry leaves distinct, and misses further points near the edges by about 2 meV.", "Each mass is that of one parabolic band with as many holes and the same conductivity or Seebeck coefficient.", "The values without an axis are for grains of all orientations side by side.", "While one sign of carrier conducts, the coefficient depends on how the relaxation time changes with energy, and not on its length. The second set of values has scattering in proportion to the density of states, which in doped crystals missed measurements by more, nearly always falling short, and sometimes had the wrong sign.", "Doping only moves the Fermi level in the static crystal's bands, which is crude at 10²¹ per cm³. Phonon drag and polarons are left out, and whether the crystal can be so doped or so heated isn't calculated.", "The remaining notes are on the crystal's structure and ground state.", "The gap in r²SCAN is typically 20 to 30% too narrow, by our tests."], "caution": "Some of these results are doubtful; see the notes after them.", "values": {"net_doping_per_cm3": [1e+18, 1e+19, 1e+20, 1e+21], "seebeck_coefficient_microvolt_per_K": {"300 K": [530, 334, 155, 72], "600 K": [649, 451, 263, 124], "900 K": [730, 533, 339, 171]}, "seebeck_coefficient_with_scattering_by_density_of_states_microvolt_per_K": {"300 K": [470, 275, 101, -4], "600 K": [563, 366, 175, 23], "900 K": [631, 433, 238, 65]}, "seebeck_coefficient_by_axis_microvolt_per_K": {"a": {"300 K": [519, 322, 143, 96], "600 K": [650, 453, 268, 146], "900 K": [743, 546, 353, 187]}, "b": {"300 K": [538, 341, 162, 56], "600 K": [644, 446, 255, 98], "900 K": [710, 511, 316, 140]}, "c": {"300 K": [533, 337, 158, 72], "600 K": [654, 457, 268, 134], "900 K": [743, 546, 352, 188]}}, "conductivity_over_relaxation_time_1e18_per_ohm_m_s": {"300 K": [0.02, 0.2, 1.9, 14], "600 K": [0.016, 0.16, 1.6, 12], "900 K": [0.012, 0.12, 1.2, 9.5]}, "conductivity_over_relaxation_time_by_axis_1e18_per_ohm_m_s": {"a": {"300 K": [0.018, 0.18, 1.6, 12], "600 K": [0.014, 0.14, 1.3, 11], "900 K": [0.011, 0.11, 1.1, 9.0]}, "b": {"300 K": [0.023, 0.23, 2.3, 18], "600 K": [0.02, 0.2, 1.9, 14], "900 K": [0.014, 0.14, 1.3, 10]}, "c": {"300 K": [0.018, 0.18, 1.7, 13], "600 K": [0.015, 0.15, 1.5, 12], "900 K": [0.012, 0.12, 1.1, 9.6]}}, "fermi_level_below_the_valence_band_top_eV": {"300 K": [-0.09, -0.03, 0.04, 0.2], "600 K": [-0.25, -0.13, -0.01, 0.16], "900 K": [-0.46, -0.28, -0.09, 0.11]}, "conductivity_mass_in_electron_masses": {"300 K": [1.4, 1.4, 1.5, 2.0], "600 K": [1.7, 1.7, 1.8, 2.3], "900 K": [2.3, 2.3, 2.4, 3.0]}, "seebeck_mass_in_electron_masses": {"300 K": [1.3, 1.3, 1.4, 2.5], "600 K": [1.7, 1.7, 1.8, 2.3], "900 K": [2.1, 2.1, 2.1, 2.5]}, "highest_power_factor_over_relaxation_time_1e10_W_per_m_K2_s": {"300 K": 7.4, "600 K": 19, "900 K": 28}, "doping_at_that_power_factor_per_cm3": {"300 K": 1e+21, "600 K": 1e+21, "900 K": 1e+21}, "seebeck_coefficient_at_that_power_factor_microvolt_per_K": {"300 K": 72, "600 K": 124, "900 K": 171}, "with_a_coefficient_of_at_least_100_microvolt_per_K": {"highest_power_factor_over_relaxation_time_1e10_W_per_m_K2_s": {"300 K": 4.7}, "doping_at_that_power_factor_per_cm3": {"300 K": 3e+20}, "seebeck_coefficient_at_that_power_factor_microvolt_per_K": {"300 K": 101}}, "gap_of_these_bands_eV": 3.28}, "structure": {"cell": {"a": 6.499, "b": 5.622, "c": 5.297}, "sites": [["Zn", "2a", 0, 0.1669, 0], ["Zn", "4b", 0.2486, 0.3323, 0.4989], ["Mo", "2a", 0, 0.8299, 0.5001], ["N", "2a", 0, 0.1429, 0.6163], ["N", "2a", 0, 0.8289, 0.1505], ["N", "4b", 0.2368, 0.6735, 0.6158]], "relaxed_in": "r²SCAN", "starting_structure": "a calculated one from the Materials Project"}, "ground_state": {"method": "r²SCAN", "program": "dft", "energy_above_hull_meV_per_atom": 0, "magnetic_order": "none"}, "notes_on_the_results": {"notes": ["The bands are r²SCAN's, corrected by a fit to HSE06's own levels at 52 k-points. Near the edges the fit misses a point that is left out of it by about 4 meV, on average.", "The bands have a gap of 3.28 eV, against a gap of 2.45 eV in r²SCAN with spin–orbit coupling.", "Within 0.3 eV of their top, the valence bands have maxima at the zone-boundary point k = (0, 0.5, 0) (one valley), at a point near k = (0, 0, 0.31) (2 valleys, 0.20 eV lower) and at a point near k = (0.5, 0.19, 0.32) (4 valleys, 0.28 eV lower). Here k is in the reciprocal axes of the conventional cell. Valleys with a barrier of under 15 meV between them count as one.", "The highest power factor is sought among the dopings of 10¹⁷ to 10²¹ per cm³ that give the coefficient the carriers' own sign, and leave the Fermi level within 0.5 eV of the gap. At 300, 600 and 900 K it is still rising at one of those limits. At 300 K its coefficient is under 100 μV/K in size, so the carriers' own conduction of heat would leave a poor thermoelectric."], "on_the_method": {"known_error": "In our only tests with gaps over 1 eV in r²SCAN, on three oxides and TiCoSb, whose gaps reach 2.2 eV, it fell short of all 14 measured coefficients, typically by a third."}}, "run_times": {"this_property": ["r²SCAN+SOC single point with band energies, 6 runs (16 atoms, 48 k-points): from 13 s (bands at 6 k-points) to 51 s (bands at 89 k-points) on 16 vCPUs (AMD EPYC), summing to 2.9 min.", "Gaussian-process model of a hybrid's correction to the bands, 4 runs: 2 to 3 s each on 4 vCPUs (AMD EPYC), summing to 9 s.", "HSE06+SOC single point with band energies, 3 runs (16 atoms, 24 k-points, light settings): from 4.9 min (bands at 12 k-points) to 8.1 min (bands at 18 k-points) on 16 vCPUs (AMD EPYC), summing to 18 min.", "BoltzTraP2, band interpolation and Boltzmann transport (16 atoms, 26 bands, 171 irreducible k-points): 6 s on 4 vCPUs (AMD EPYC).", "BoltzTraP2, band interpolation and search for valleys (16 atoms, 26 bands, 171 irreducible k-points): 2 s on 4 vCPUs (AMD EPYC).", "Together these used 5.6 vCPU-hours."]}}